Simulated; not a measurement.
{"formula": "Ba5Ga5Sb", "space_group": "P-6m2", "property": "orbital make-up of the electronic states", "method": {"name": "r²SCAN, with Löwdin's projections of the states", "program": "our DFT code", "known_error": "In our tests on 61 crystals, our DFT code and VASP agreed within 0.05 eV on a centre and 1 point on a share nine times in ten, but another choice of orbitals often changes a share by 10 to 60% of itself, and typically moves a centre by 0.1 eV, or by 0.3 for an early metal's d and 0.7 for a metal's p."}, "notes": ["Our DFT code projects the states on free atoms' orbitals, made orthogonal by Löwdin's method, and our own script averages over energy, so counts and shares are approximate.", "A shell's centre is the mean energy of the middle 80% of its filled states, over all its element's atoms, and its marks are the means around their 10% and 90% points. Its count includes its share of the bonds, so a formally empty shell has one too.", "Energies are from the Fermi level, and states are counted down to −17 eV. A shell may have gaps between its marks, so its centre is a mean and needn't be a level. Weight in a distant band can pull a mark far out, and the centre too.", "Densities of states are of both spins, and are converged to about 5%, except beside narrow peaks and in dips. Those at the Fermi level are averaged over about 0.1 eV, so beside a steep edge they take in its tail.", "The rest of the states lies in shells that aren't named, such as most elements' outer s, or in no orbital, as between the atoms. Most metals' empty p shells aren't projected on, so their neighbours' counts and shares take in part of that weight.", "The empty d shell of Ba is projected on for the shares, and not for the counts.", "The d shell of Ba is wide enough to take in part of the neighbours' states, so its weight at the Fermi level can be too high.", "These states are calculated without spin–orbit coupling, which would split Ba 5p and Sb 5p."], "structure": {"cell": {"a": 5.991, "c": 10.937}, "sites": [["Ba", "1a", 0, 0, 0], ["Ba", "2h", "1/3", "2/3", 0.3283], ["Ba", "2i", "2/3", "1/3", 0.2177], ["Ga", "2g", 0, 0, 0.3251], ["Ga", "3k", 0.8192, 0.1808, 0.5], ["Sb", "1c", "1/3", "2/3", 0]], "relaxed_in": "r²SCAN", "starting_structure": "a calculated one, made by putting other elements into a structure from the Materials Project or the Crystallography Open Database and relaxing it with the learned potential PET-OMat"}, "values": {"filled_shells": {"Ba 5p": {"electrons_per_atom": 5.9, "centre_eV": -14.54, "lower_mark_eV": -15.2, "upper_mark_eV": -13.9}, "Ga 4s": {"electrons_per_atom": 1.3, "centre_eV": -6.09, "lower_mark_eV": -9.0, "upper_mark_eV": -3.1}, "Ga 4p": {"electrons_per_atom": 2.6, "centre_eV": null, "lower_mark_eV": null, "upper_mark_eV": -0.7}, "Sb 5s": {"electrons_per_atom": 1.8, "centre_eV": -9.04, "lower_mark_eV": -9.3, "upper_mark_eV": -9.0}, "Sb 5p": {"electrons_per_atom": 4.8, "centre_eV": -2.32, "lower_mark_eV": -2.8, "upper_mark_eV": -1.7}}, "states_at_the_fermi_level_per_eV_per_atom": 0.23, "mean_states_per_eV_per_atom_in_ranges_from_the_fermi_level": {"−1.5 to 0 eV": 0.41, "−0.3 to 0 eV": 0.21, "0 to 0.3 eV": 0.41, "0 to 1.5 eV": 0.68}, "shares_at_the_fermi_level_percent": {"Ba 5d": 61, "Ga 4p": 28, "Ga 4s": 4, "Sb 5p": 1, "the rest": 6}, "states_at_the_fermi_level_per_eV_per_atom_of_its_element": {"Ba 5d": 0.3, "Ga 4s": 0.02, "Ga 4p": 0.14, "Sb 5s": 0.004, "Sb 5p": 0.023}}, "ground_state": {"method": "r²SCAN", "program": "our DFT code", "energy_above_hull_meV_per_atom": 16, "magnetic_order": "none"}, "notes_on_the_results": {"notes": ["Part of Ga 4p lies far down, among the s bands, which pull its lower mark down to −8.4 eV, and can pull its centre too, which comes out at −2.54 eV, so neither is given as a value.", "Within 1.5 eV of the Fermi level the density of states, per eV and atom and averaged over about 0.1 eV, is highest (0.94) at +1.00 eV. Within 1.5 eV of the Fermi level it is lowest (0.15) at −0.35 eV."]}, "run_times": {"this_property": ["Our DFT code, r²SCAN single point with density of states, 2 runs (11 atoms, 196 k-points, 1,014-point k-mesh for the density of states): 37 to 39 s each on 16 vCPUs (AMD EPYC).", "Of these, the runs added for the analysis of the shells (methods run: r²SCAN) used 9.9 vCPU-minutes.", "Of these, the runs added for the analysis of the Fermi level (methods run: r²SCAN) used 10 vCPU-minutes.", "A calculation may also rest on runs that weren't added for it."]}}